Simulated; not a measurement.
{"formula": "Y2CrO5", "space_group": "Pnma", "property": "band gap and magnetic moments under pressure", "method": {"name": "r²SCAN+U (U = 1 eV on Cr), from cells of slightly less and more volume with the shape and atoms relaxed, at 0 K", "program": "dft", "known_error": "In our tests of r²SCAN on nine mostly stiff crystals without moments, the gap's dE/d ln V was on average 1.0 eV from the measured one and its dE/dP 7 meV per GPa, though a soft crystal's error per GPa can be many times that, and those tests say nothing of a magnet's slopes."}, "notes": ["The remaining notes are on the crystal's structure and ground state.", "In our tests on oxides, the gap in r²SCAN with a U missed measured ones by 0.5 eV on average, and was about as often too wide as too narrow.", "r²SCAN+U can choose the wrong magnetic order, or give one to a crystal that really has none."], "caution": "The crystal's structure or ground state is in some doubt; see the notes after the results.", "structure": {"cell": {"a": 10.159, "b": 3.786, "c": 10.9}, "sites": [["Y", "4c", 0.1092, 0.25, 0.2216], ["Y", "4c", 0.1397, 0.25, 0.552], ["Cr", "4c", 0.1776, 0.25, 0.8761], ["O", "4c", 0.0112, 0.25, 0.8438], ["O", "4c", 0.2276, 0.25, 0.0362], ["O", "4c", 0.2755, 0.25, 0.3783], ["O", "4c", 0.2655, 0.25, 0.7309], ["O", "4c", 0.492, 0.25, 0.1044]], "relaxed_in": "r²SCAN+U (U = 1 eV on Cr)", "starting_structure": "a guess, made by putting other elements into a known structure and scaling its cell"}, "values": {"gap_slope_with_pressure_meV_per_GPa": 7.6, "gap_slope_with_log_volume_eV": -1.08, "least_direct_gap_slope_with_log_volume_eV": -1.07, "log_moment_slope_with_log_volume": 0.25, "hydrostatic_bulk_modulus_GPa": 142}, "ground_state": {"method": "r²SCAN+U", "program": "dft", "energy_above_hull_meV_per_atom": 17, "band_gap_eV": 1.35, "magnetic_order": "antiferromagnetic"}, "notes_on_the_results": {"notes": ["With 2% less and more volume (steps of 0.02 in ln V), and the shape and atoms relaxed, in the same magnetic order, the pressure changes by +2.97 and −2.73 GPa, which is a bulk modulus of 142 GPa. Each 1% of volume changes a by 0.45%, b by 0.25% and c by 0.31%.", "The r²SCAN+U gap changes by +24 meV when squeezed and by −19 meV when stretched, so dE/d ln V is −1.08 eV and dE/dP is 7.6 meV per GPa.", "The gap stays direct, so the least direct gap has nearly the same slope.", "The integral of the spin density's size, which is 0.29 μB per atom, changes by −0.49% when squeezed and by +0.51% when stretched, so d ln m/d ln V is 0.25.", "The remaining notes are on the crystal's structure and ground state.", "The crystal's relaxation moved far from the starting structure."]}, "run_times": {"this_property": ["r²SCAN+U relaxation in a fixed cell, 6 runs (32 atoms, 96 k-points, spin-polarised): from 55 s (2 steps) to 1.8 min (5 steps) on 16 vCPUs (AMD EPYC), summing to 8.6 min.", "r²SCAN+U single point with band energies, 3 runs (32 atoms, 96 k-points, bands at 37 k-points, spin-polarised): 48 to 65 s each on 16 vCPUs (AMD EPYC), summing to 2.9 min.", "Together these used 3.1 vCPU-hours."]}}